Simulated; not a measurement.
{"formula": "Ag3CrO4F", "space_group": "P-43m", "property": "point defect", "of": {"defect": "O vacancy"}, "method": {"name": "r²SCAN supercell at one k-point, searched from several starting structures in PBEsol, corrected for its size, and set against HSE06's band edges", "program": "VASP 6.6.1, with our DFT code for the band edges and the permittivity, and pydefect 0.10.1 for the correction", "known_error": "Seven anion vacancies' levels were 0.6 eV from measured ones on average; formation energies were 0.5 eV off for Schottky and Frenkel pairs, nearly all in halides, and a like calculation of neutral oxygen vacancies was 0.8 eV off."}, "notes": ["Charges from +2 to −2 were calculated, in a supercell of 72 atoms whose images lie 10.1 Å apart. There, at one mean-value k-point, away from Γ, VASP relaxed seven defect structures with PBEsol, and then, with r²SCAN, the best at each charge that the defect held. A relaxation stops, often at its first step in the second functional, once it is predicted to gain under 4 meV more in the first or 8 meV in the second, and that gain is counted. One that runs out of steps may have up to 50 meV left. The size correction (after Kumagai and Oba) uses a static permittivity of 10.8.", "The remaining notes are on the crystal's structure and ground state.", "The gap in r²SCAN is typically 20 to 30% too narrow, by our tests."], "caution": "Some of these results are doubtful; see the notes after them.", "structure": {"cell": {"a": 5.033}, "sites": [["Ag", "3c", 0, 0.5, 0.5], ["Cr", "1a", 0, 0, 0], ["O", "4e", 0.1896, 0.1896, 0.1896], ["F", "1b", 0.5, 0.5, 0.5]], "relaxed_in": "r²SCAN", "starting_structure": "a calculated one, made by putting other elements into a structure from the Materials Project or the Crystallography Open Database and relaxing it with the learned potential PET-OMat"}, "values": {"stable_charges": null, "transition_levels": null, "formation_energy_with_fermi_level_at_valence_band_top_eV": null, "formation_energy_with_fermi_level_in_mid_gap_eV": null}, "ground_state": {"method": "r²SCAN", "program": "our DFT code", "energy_above_hull_meV_per_atom": 12, "magnetic_order": "none"}, "notes_on_the_results": {"notes": ["The band edges are HSE06's, by our DFT code, 2.5 eV apart. Aligned by the mean electrostatic potential, HSE06's valence-band top lies 0.76 eV below r²SCAN's, and its conduction-band bottom 0.29 eV above r²SCAN's, whose gap is 1.42 eV with the supercell's settings. Unless it is said below, a deep level stays put while those edges move, so its depth changes by that edge's shift.", "The defect's levels aren't settled, since at a charge of −2 a run didn't finish or didn't settle, and at a charge of +2 and −1 the whole cell rearranged. Started from the same rearrangement, the perfect supercell falls by 0.21 eV in PBEsol, so at the search's rough settings the crystal itself isn't stable.", "The study goes on without counting those runs of the defect, so none of the numbers below is settled. That leaves no calculated state at a charge of +2, −1 and −2, though one there may be stable. It may lie far lower, so any formation energy below may be far too high, and any charge beyond those that were calculated is a guess. The states that are counted give no level in the gap.", "At a charge of 0, its nearest Cr (at first 1.65 Å away) moves about 0.1 Å inwards.", "Formation energy, not settled: 2.61 eV with the Fermi level in mid-gap (2.61 eV at the valence-band top and 2.61 eV at the conduction-band bottom), with a chemical potential, counted from the element at 0 K, of −0.22 eV for O, in equilibrium with solid AgF from our own calculations, solid Ag₂CrO₄ (structure by analogy), solid Ag₅F₄ from our own calculations and solid Ag₂CrF₅ from Alexandria. By these energies the crystal can't form from F₂ and O₂ at 1000 K and 1 bar (−1.09 eV for F and −1.10 eV for O), so, of the growths that its competing phases allow, the one that needs the least of those gases is taken, whether or not it is the best. These energies put the crystal 12 meV per atom above its competing phases of other formulas, which is within the functional's error, so it is taken as level with them, which narrows the chemical potentials' range or fixes them.", "At a charge of +2, −1 and −2 at least one starting structure didn't settle, or rearranged the whole cell, and is left out.", "These further numbers aren't settled. States at a charge of +2 and −1 aren't counted, since the whole cell rearranged. If they are counted, then by r²SCAN's own states, at +2, 0 and −1, (+2/0) lies 0.69 eV below the conduction-band bottom, and (0/−1) lies 0.44 eV below the conduction-band bottom. A rearranged cell's energy may include the 0.21 eV that the perfect supercell gains too. The formation energy in mid-gap is then 1.52 eV, under the conditions of growth that favour the defect most."]}, "run_times": {"this_property": ["Our DFT code, r²SCAN single point, 2 runs (9 atoms): 9 s (5×5×5 k-mesh) and 15 s (500 k-points) on 4 vCPUs (Intel Xeon).", "Our DFT code, HSE06 single point (9 atoms, 108 k-points): 13 s on 16 vCPUs (AMD EPYC).", "Our DFT code, r²SCAN single point with band energies (9 atoms, 128 k-points, bands at 4 k-points): 10 s on 4 vCPUs (Intel Xeon).", "Our DFT code, r²SCAN DFPT Γ-point phonons, permittivity and Born charges with their ground state (9 atoms, 108 k-points, further k-points of its own for the field's response): 50 s on 4 vCPUs (AMD EPYC).", "pydefect, finite-size charge corrections, 8 runs: 2 to 3 s each on 4 vCPUs (AMD EPYC), summing to 20 s.", "Its runs, timed or not, include those on the perfect crystal, and any on an element, but not those behind its hull of competing phases."]}}